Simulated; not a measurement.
{"formula": "HfTiMn", "space_group": "Imma", "property": "orbital make-up of the electronic states", "method": {"name": "r²SCAN, with Löwdin's projections of the states", "program": "our DFT code", "known_error": "In our tests on 61 crystals, our DFT code and VASP agreed within 0.05 eV on a centre and 1 point on a share nine times in ten, but another choice of orbitals often changes a share by 10 to 60% of itself, and typically moves a centre by 0.1 eV, or by 0.3 for an early metal's d and 0.7 for a metal's p."}, "notes": ["Our DFT code projects the states on free atoms' orbitals, made orthogonal by Löwdin's method, and our own script averages over energy, so counts and shares are approximate.", "A shell's centre is the mean energy of the middle 80% of its filled states, over all its element's atoms, and its marks are the means around their 10% and 90% points. Its count includes its share of the bonds, so a formally empty shell has one too.", "Energies are from the Fermi level, and states are counted down to −12 eV, or −17 for Hf 5d and Ti 3d. A shell may have gaps between its marks, so its centre is a mean and needn't be a level. Weight in a distant band can pull a mark far out, and the centre too.", "Densities of states are of both spins, and are converged to about 5%, except beside narrow peaks and in dips. Those at the Fermi level are averaged over about 0.1 eV, so beside a steep edge they take in its tail.", "The rest of the states lies in shells that aren't named, such as most elements' outer s, or in no orbital, as between the atoms. Most metals' empty p shells aren't projected on, so their neighbours' counts and shares take in part of that weight.", "These states are calculated without spin–orbit coupling, which would split Hf 5d.", "The remaining notes are on the crystal's structure and ground state.", "r²SCAN can give a metal moments that are too large, or that the real one lacks, and can choose the wrong order.", "r²SCAN's large moments on Mn made several metals' volumes over 5% too large in our tests."], "structure": {"cell": {"a": 5.342, "b": 5.321, "c": 7.434}, "sites": [["Hf", "4e", 0, 0.25, 0.6219], ["Ti", "4a", 0, 0, 0], ["Mn", "4c", 0.25, 0.25, 0.25]], "relaxed_in": "r²SCAN", "starting_structure": "a calculated one from the Alexandria database"}, "values": {"filled_shells": {"Hf 5d": {"electrons_per_atom": 3.1, "centre_eV": -1.39, "lower_mark_eV": -3.4, "upper_mark_eV": -0.3}, "Ti 3d": {"electrons_per_atom": 3.0, "centre_eV": -1.28, "lower_mark_eV": -3.2, "upper_mark_eV": -0.3}, "Mn 3d": {"electrons_per_atom": 5.7, "centre_eV": -2.39, "lower_mark_eV": -3.5, "upper_mark_eV": -0.7}}, "states_at_the_fermi_level_per_eV_per_atom": 1.0, "mean_states_per_eV_per_atom_in_ranges_from_the_fermi_level": {"−1.5 to 0 eV": 1.3, "−0.3 to 0 eV": 1.01, "0 to 0.3 eV": 1.01, "0 to 1.5 eV": 0.89}, "shares_at_the_fermi_level_percent": {"Ti 3d": 39, "Mn 3d": 30, "Hf 5d": 20, "the rest": 11}, "states_at_the_fermi_level_per_eV_per_atom_of_its_element": {"Hf 5d": 0.59, "Ti 3d": 1.18, "Mn 3d": 0.9}}, "ground_state": {"method": "r²SCAN", "program": "our DFT code", "energy_above_hull_meV_per_atom": 33, "magnetic_order": "ferrimagnetic"}, "notes_on_the_results": {"notes": ["Within 1.5 eV of the Fermi level the density of states, per eV and atom and averaged over about 0.1 eV, is highest (2.01) at −0.55 eV. It stays above half of that from −1.28 to −0.18 eV. Within 1.5 eV of the Fermi level it is lowest (0.49) at +0.70 eV."]}, "run_times": {"this_property": ["Our DFT code, r²SCAN single point with density of states (6 atoms, 10×10×10 k-mesh, 17×17×17 k-mesh for the density of states, spin-polarised): 68 s on 16 vCPUs (AMD EPYC)."]}}